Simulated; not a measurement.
{"material": "Pd(001) on LaInO₃(100) (orthorhombic perovskite structure)", "family": "metal films on oxides and halides", "design": {"metal": "Pd(001)", "substrate": "LaInO3(100)"}, "interface": "Pd(001) on LaInO₃(100) (orthorhombic perovskite structure)", "metal_structure": "fcc", "model": "A clean film on a clean face, at 0 K. It is strained to a common cell with at least six of its atoms to a layer, and never to a smaller one or a multiple of that, even where the two lattices match, so it usually meets the face at many different sites. The work of adhesion is the work to part them, or twice the metal's surface energy if that is less. The contact angle follows from it by the Young–Dupré equation.", "method": "r²SCAN+rVV10 with PAW at 450 eV, in the DFT code. The learned potential PET-MAD searched for the face's reconstruction and the film's placing, and DFT relaxed the lowest that it found, with the ceramic's lower half held and the film's outer layers rigid. There is no dipole correction. Each material's crystal and surface energy, and an insulator's band edges, were calculated once beforehand, and aren't among this design's timed runs.", "check_against_measurements": {"summary": "The work of adhesion was compared with published wetting, mostly read at second hand (Harding 1970, Ogino 1973, Li 1992, Gladkikh 2015, and others). Nearly all is of liquid drops, whose works were divided by 0.78, the median ratio of the liquids' measured tensions to the calculated surface energies. On 46 pairs, changes were 0.73 J/m² off, against 0.84 for predicting none, but changes of substrate alone were no better than predicting none, and Fe, Co and Ni on silica came out about 1 J/m² too low. So the least change is supported only for a change of metal. A single contact angle, fitted to all pairs, does better, at 0.60. Pairs that reacted in the laboratory were left out, though some are allowed here, such as Ti on MgO. The angle was not scored, and the height and the barrier are unchecked. Three pairs that were found later, on Y₂O₃ and BaTiO₃, were missed by 0.4 to 0.6 J/m², and leave those figures nearly as they are. Only 16 of the listed crystals were compared, so the rest are unchecked, as are films of Sb, Bi and compounds.", "properties": {"work of adhesion": {"bar": "missed, with an error in a change of 0.73 J/m² where at most 0.45 was allowed, and 73% of signs right where 80% were needed", "least_change_taken_as_resolved": "0.8 J/m²"}}, "failed": {"a work of adhesion's change between two substrates": "an error in a change of 0.68 J/m², against a bar of 0.45 and 0.60 for predicting no change"}}, "work_of_adhesion_J_per_m2": 1.7, "work_to_part_J_per_m2": 1.7, "work_to_part_before_sides_relax_J_per_m2": 2.12, "work_to_part_by_PET_MAD_J_per_m2": 1.25, "given_back_as_sides_relax_J_per_m2": {"film": 0.05, "ceramic": 0.38}, "contact_angle_degrees": 101, "metal_surface_energy_J_per_m2": 2.1, "ceramic_surface_energy_mean_of_both_faces_J_per_m2": 1.37, "first_layer_above_highest_ceramic_atom_angstrom": 1.65, "first_layer_to_nearest_ceramic_atom": {"Pd–O": {"least_angstrom": 2.03, "mean_angstrom": 2.58, "film_atoms": 6, "film_atoms_near_the_least": 4, "near_means_within_angstrom": 0.35}, "Pd–La": {"least_angstrom": 3.04, "mean_angstrom": 3.32, "film_atoms": 6, "film_atoms_near_the_least": 4, "near_means_within_angstrom": 0.35}, "Pd–In": {"least_angstrom": 2.79, "mean_angstrom": 3.16, "film_atoms": 6, "film_atoms_near_the_least": 2, "near_means_within_angstrom": 0.35}}, "in_the_top_angstrom_of_a_cell_of_the_bare_face": "3 O, 1 La and 2 In", "area_angstrom2": 47.0, "film_principal_strains": [0.0389, -0.0044], "angle_as_laid_between_film_shortest_in_plane_bond_and_face_shortest_repeat_degrees": 0.0, "k_mesh": [5, 3, 1], "electron_barrier_with_HSE06_edges_eV": 1.92, "ceramic_HSE06_gap_on_its_mesh_eV": 4.39, "barrier_range_over_the_middle_atoms_eV": 0.27, "barrier_definition": "The bulk's HSE06 conduction edge, lined up on the electrostatic potential at the slab's middle atoms, less the slab's r²SCAN+rVV10 Fermi level. The range is the span of those atoms' line-ups. That span is between single sites of a thin, relaxed slab, and isn't the mean's error. In 173 test designs the innermost atoms alone moved the mean by at most about 0.25 eV.", "bulk_HSE06_and_r2SCAN_edges_seconds_on_16_CPUs": 162, "crystals": ["LaInO₃ is indexed in Pnma, with a = 5.934 Å, b = 8.219 Å, c = 5.718 Å, as DFT relaxed it. It started from the Crystallography Open Database's entry 2013696, which PET-MAD relaxed first."], "structure_relaxed_by_PET_MAD": {"cell_angstrom": [[0.0, 5.718, 0.0], [-8.219, 0.0, 0.0], [0.0, 0.0, 29.244]], "elements": ["O", "O", "La", "O", "In", "In", "O", "La", "O", "O", "O", "O", "La", "O", "In", "In", "O", "La", "O", "O", "O", "O", "La", "O", "In", "In", "O", "La", "O", "O", "O", "O", "La", "O", "In", "In", "O", "La", "O", "O", "Pd", "Pd", "Pd", "Pd", "Pd", "Pd", "Pd", "Pd", "Pd", "Pd", "Pd", "Pd", "Pd", "Pd", "Pd", "Pd", "Pd", "Pd", "Pd", "Pd", "Pd", "Pd", "Pd", "Pd"], "positions_angstrom": [[-4.254, 1.949, 5.5], [-8.079, 1.949, 5.5], [-2.056, 2.728, 6.146], [-6.166, 5.07, 6.036], [-8.105, 0.088, 6.436], [-4.227, 0.088, 6.436], [-2.057, 0.398, 6.503], [-6.167, 2.8, 6.546], [-3.632, 4.03, 7.494], [-0.48, 4.03, 7.493], [-4.57, 1.062, 8.282], [-7.757, 1.064, 8.28], [-2.056, 5.594, 8.975], [-6.165, 3.534, 9.017], [-8.184, 2.884, 9.302], [-4.146, 2.883, 9.303], [-2.055, 2.26, 9.425], [-6.165, 0.092, 9.75], [-3.622, 4.599, 10.513], [-0.487, 4.599, 10.513], [-4.576, 1.763, 11.14], [-7.74, 1.757, 11.127], [-2.061, 2.971, 11.96], [-6.161, 5.123, 12.157], [-0.025, 0.016, 12.314], [-4.085, 0.015, 12.318], [-2.054, 0.671, 12.546], [-6.163, 2.763, 12.665], [-3.602, 3.988, 13.522], [-0.503, 3.961, 13.466], [-4.521, 1.18, 14.117], [-7.76, 1.212, 14.07], [-2.079, 5.648, 14.936], [-6.152, 3.412, 14.98], [-0.019, 2.882, 15.364], [-4.106, 2.877, 15.418], [-2.063, 2.237, 15.634], [-6.172, 5.737, 15.437], [-3.846, 4.813, 16.338], [-0.178, 4.892, 16.081], [-5.146, 4.721, 18.045], [-2.36, 4.77, 18.015], [-7.859, 4.721, 18.02], [-5.099, 7.61, 17.897], [-2.335, 7.627, 17.834], [-7.806, 7.607, 17.913], [-6.483, 6.181, 19.893], [-3.731, 6.221, 19.883], [-1.013, 6.204, 19.888], [-6.49, 3.313, 19.893], [-3.731, 3.285, 19.899], [-1.018, 3.302, 19.899], [-5.117, 4.746, 21.798], [-2.377, 4.746, 21.798], [-7.856, 4.746, 21.798], [-5.117, 7.604, 21.798], [-2.377, 7.604, 21.798], [-7.856, 7.604, 21.798], [-6.486, 6.175, 23.744], [-3.747, 6.175, 23.744], [-1.007, 6.175, 23.744], [-6.486, 3.316, 23.744], [-3.747, 3.316, 23.744], [-1.007, 3.316, 23.744]]}, "structure_relaxed_by_DFT": {"cell_angstrom": [[0.0, 5.718, 0.0], [-8.219, 0.0, 0.0], [0.0, 0.0, 29.244]], "elements": ["O", "O", "La", "O", "In", "In", "O", "La", "O", "O", "O", "O", "La", "O", "In", "In", "O", "La", "O", "O", "O", "O", "La", "O", "In", "In", "O", "La", "O", "O", "O", "O", "La", "O", "In", "In", "O", "La", "O", "O", "Pd", "Pd", "Pd", "Pd", "Pd", "Pd", "Pd", "Pd", "Pd", "Pd", "Pd", "Pd", "Pd", "Pd", "Pd", "Pd", "Pd", "Pd", "Pd", "Pd", "Pd", "Pd", "Pd", "Pd"], "positions_angstrom": [[-4.254, 1.949, 5.5], [-8.079, 1.949, 5.5], [-2.056, 2.728, 6.146], [-6.166, 5.07, 6.036], [-8.105, 0.088, 6.436], [-4.227, 0.088, 6.436], [-2.057, 0.398, 6.503], [-6.167, 2.8, 6.546], [-3.632, 4.03, 7.494], [-0.48, 4.03, 7.493], [-4.57, 1.062, 8.282], [-7.757, 1.064, 8.28], [-2.056, 5.594, 8.975], [-6.165, 3.534, 9.017], [-8.184, 2.884, 9.302], [-4.146, 2.883, 9.303], [-2.055, 2.26, 9.425], [-6.165, 0.092, 9.75], [-3.622, 4.599, 10.513], [-0.487, 4.599, 10.513], [-4.576, 1.765, 11.139], [-7.748, 1.757, 11.128], [-2.064, 2.978, 11.95], [-6.166, 5.144, 12.177], [-0.034, 0.021, 12.307], [-4.084, 0.02, 12.307], [-2.058, 0.683, 12.545], [-6.17, 2.779, 12.634], [-3.612, 4.003, 13.509], [-0.508, 3.977, 13.457], [-4.54, 1.197, 14.099], [-7.758, 1.227, 14.064], [-2.088, 5.656, 14.917], [-6.162, 3.422, 14.96], [-0.029, 2.894, 15.36], [-4.112, 2.882, 15.405], [-2.068, 2.252, 15.601], [-6.174, 5.738, 15.36], [-3.851, 4.829, 16.282], [-0.191, 4.916, 16.047], [-5.118, 4.69, 18.01], [-2.356, 4.741, 18.011], [-7.837, 4.684, 17.984], [-5.092, 7.602, 17.885], [-2.331, 7.613, 17.806], [-7.806, 7.596, 17.92], [-6.461, 6.156, 19.865], [-3.715, 6.208, 19.846], [-0.994, 6.183, 19.852], [-6.467, 3.324, 19.872], [-3.711, 3.265, 19.874], [-0.998, 3.294, 19.872], [-5.096, 4.737, 21.743], [-2.356, 4.737, 21.743], [-7.835, 4.737, 21.743], [-5.096, 7.596, 21.743], [-2.356, 7.596, 21.743], [-7.835, 7.596, 21.743], [-6.466, 6.166, 23.689], [-3.726, 6.166, 23.689], [-0.986, 6.166, 23.689], [-6.466, 3.308, 23.689], [-3.726, 3.308, 23.689], [-0.986, 3.308, 23.689]]}, "run_times": ["search of a film's placings with PET-MAD (64 atoms): 63 s on 16 vCPUs (AMD EPYC).", "r²SCAN+rVV10 relaxation of a slab, 5 runs (24 to 64 atoms): 26 to 157 s each on 16 vCPUs (AMD EPYC, Intel Xeon).", "r²SCAN+rVV10 levels of a slab (64 atoms): 50 s on 16 vCPUs (AMD EPYC)."]}